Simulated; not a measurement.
{"layers_of": "N(CH3)2", "formula": "C2H6N", "series": "Only the coverage changes.", "face": "Al₃Ti(110)", "about": "Part of a network of reactions for the thermal atomic layer deposition of Al3Ti on itself. The slab was cut from the crystal at rev-vdW-DF2's lattice (a = 3.833, c = 8.610 Å), and is 8.1 Å thick, with its lowest 57% of atoms held and Al outermost. In rev-vdW-DF2 it had the lowest surface energy of 23 endings of 9 low-index faces that aren't polar, each in its smallest cell, at chemical potentials midway between those of the film's equilibria with its two neighbouring solids. In rev-vdW-DF2's tests of this slab with Cl, CO and an adatom, a finer k-mesh than the energies' moved an energy of adsorption by up to 0.03 eV (1.9%), a wider cell (where the site was the same) by 0.007 eV (0.5%), and more held layers by 0.07 eV (4.5%), where the percentages are of those energies' mean size.", "method": "Plane-wave PAW DFT in our DFT code. rev-vdW-DF2 made the structures and vibrations, from starts that learned potentials proposed, and r²SCAN+rVV10, optB88-vdW and RPBE are single points on those structures. optB88-vdW is close kin to rev-vdW-DF2, so their agreement shows little. RPBE has no dispersion, so it binds large fragments too weakly, to the slab and to each other. A star marks what is adsorbed. Energies are electronic, with no zero-point energy unless they say so. PET-MAD ran with D3 dispersion. The slab is Al66Ti18, with its lowest 48 atoms held, in a cell of 1.40 nm² by 25 Å, with a dipole correction. Its k-mesh is 2×2 shifted for structures and 3×3 shifted for energies, which are extrapolated from a Gaussian smearing of 0.2 eV. Each energy had a search for lower electronic states. rev-vdW-DF2's also tested for a magnet, and the other methods have spin only where it found one. Each layer is the lowest that was found with every copy whole and touching the slab, and with no atom of the slab over about 1.8 Å from its site. It has to repeat with the cell, so an order that doesn't fit is missed. Copies may not come within bonding distance, of about 1.25 single bonds, except by metal, Si or B atoms, or as bare P. Nothing here tests a layer against breaking up, or against a compound of the film.", "known_errors": ["Against 9 binding energies of H, O and small molecules on Ru, Rh and Ir, derived from measurements, the mean absolute error was 0.33 eV (29% of the mean size) in rev-vdW-DF2, 0.49 (43%) in r²SCAN+rVV10, 0.33 (29%) in optB88-vdW and 0.29 (25%) in RPBE. In rev-vdW-DF2, all of them were too strong. RPBE's error is mostly that of NH₃ and two alkanes, which it binds too weakly or not at all. In rev-vdW-DF2, 7 differences between them of over 0.2 eV (0.61 on average) were 25% off, and 100% had the right sign. So rev-vdW-DF2 missed our pass mark (0.2 eV and 25%, with differences under 50% off and 85% right in sign). Trends between faces are barely tested. No measured case had a halogen, a precursor or a large ligand, or was on Mo or a compound.", "Against the 7 densest layers seen in vacuum on Ru and Rh, the mean absolute error was 0.10 of a layer (17% of the mean size) in rev-vdW-DF2, 0.14 (23%) in r²SCAN+rVV10, 0.10 (17%) in optB88-vdW and 0.08 (14%) in RPBE. Ours end where one more molecule binds by under 30 kT, partly at assumed temperatures, and Cl's and Br's were 56% and 31% too dense in rev-vdW-DF2, though slow sticking may limit the measured ones. Against 2 measured falls of binding with coverage on Ru, the mean absolute error was 0.18 eV (41% of the mean size) in rev-vdW-DF2, 0.15 (34%) in r²SCAN+rVV10, 0.18 (40%) in optB88-vdW and 0.07 (16%) in RPBE. So rev-vdW-DF2 met our pass mark (20% in the layers, and 0.2 eV and 50% in the falls). No measured case was of a large ligand, or on Mo or a compound.", "For 42 random fragments and faces, a search twice as long from another seed differed by 0.010 eV a copy on average over 216 counts (4% of their mean change with coverage), and 0.24 at worst, where no atom of the slab had moved by over 0.8 Å. Where one had, it was 0.037 eV a copy on average over 69 counts (11% of their mean change with coverage), and 0.23 at worst.", "In 54 random cases with no spin in the narrower cells, VASP's r²SCAN+rVV10 gave the changes in a copy's mean energy with coverage within 0.011 eV of this program's on average (2.4% of their mean size), and 0.05 eV at worst."], "search": "At each count the learned potential PET-MAD began 64 to 144 relaxations, of ordered and random arrangements and of changes to the lowest. Another learned potential also ranked the lowest, with short anneals. DFT relaxed up to 4 of each count, and a lower one may exist.", "reaction": "2 CH4(g) + NH3(g) → N(CH3)2* + 2.5 H2(g)", "how_to_read": "A further copy's energy is the mean for those added since the row before. Structures have z from the clean slab's highest atom, and leave out H. Distances between copies leave out H.", "clean_face_in_rev-vdW-DF2": {"sides_Å": [[10.84, 0.0], [-2.71, 12.91]], "repeats_of_its_smallest_cell": 6, "work_function_eV": 4.3, "highest_atoms_Å": "Ti 2.71 0.00 -1.28; Ti 8.13 0.00 -1.28; Ti 5.42 4.30 -1.28; Ti 0.00 4.30 -1.28; Ti 2.71 8.61 -1.28; Ti 8.13 8.61 -1.28; Al 5.42 0.00 -1.10; Al 0.00 0.00 -1.10; Al 8.13 4.30 -1.10; Al 2.71 4.30 -1.10; Al 5.42 8.61 -1.10; Al 0.00 8.61 -1.10; Al 4.06 2.15 0.00; Al 9.49 2.15 0.00; Al 6.78 6.46 0.00; Al 1.36 6.46 0.00; Al 4.07 10.76 0.00; Al -1.36 10.76 0.00; Al 6.78 2.15 0.00; Al 1.35 2.15 0.00; Al -1.36 6.46 0.00; Al 4.07 6.46 0.00; Al 6.78 10.76 0.00; Al 1.36 10.76 0.00"}, "layers": [{"copies": 1, "per_nm²": 0.7, "each_further_copy_eV": {"rev-vdW-DF2": 0.75, "r²SCAN+rVV10": 0.95, "optB88-vdW": 0.66, "RPBE": 1.78, "range": "1.12 eV, 108% of their mean size (0.29 eV without RPBE)", "signs": "agree"}, "in_rev-vdW-DF2": {"copies_by_their_bonds": {"N to 2 Al": 1}, "bonds_to_the_slab_Å": {"N–Al": "2.01"}, "mean_bader_charge_e": -0.94, "work_function_eV": 3.94, "largest_move_of_a_slab_atom_Å": 0.11, "structure_Å": "C 2.71 5.19 2.42; N 2.71 6.38 1.54; C 2.71 7.59 2.39"}}, {"copies": 2, "per_nm²": 1.4, "each_further_copy_eV": {"rev-vdW-DF2": 0.75, "r²SCAN+rVV10": 0.95, "optB88-vdW": 0.66, "RPBE": 1.79, "range": "1.13 eV, 109% of their mean size (0.29 eV without RPBE)", "signs": "agree"}, "mean_of_all_copies_eV": {"rev-vdW-DF2": 0.75, "r²SCAN+rVV10": 0.95, "optB88-vdW": 0.66, "RPBE": 1.79}, "in_rev-vdW-DF2": {"copies_by_their_bonds": {"N to 2 Al": 2}, "bonds_to_the_slab_Å": {"N–Al": "2.01"}, "to_the_nearest_other_copy_Å": "5.68", "mean_bader_charge_e": -0.94, "work_function_eV": 3.64, "largest_move_of_a_slab_atom_Å": 0.11, "structure_Å": "C 2.70 5.19 2.42; N 2.71 6.38 1.54; C 2.70 7.59 2.38; C 8.14 3.42 2.42; N 8.14 2.23 1.54; C 8.14 1.02 2.38"}}, {"copies": 3, "per_nm²": 2.1, "each_further_copy_eV": {"rev-vdW-DF2": 0.84, "r²SCAN+rVV10": 1.04, "optB88-vdW": 0.74, "RPBE": 1.95, "range": "1.21 eV, 106% of their mean size (0.30 eV without RPBE)", "signs": "agree"}, "mean_of_all_copies_eV": {"rev-vdW-DF2": 0.78, "r²SCAN+rVV10": 0.98, "optB88-vdW": 0.68, "RPBE": 1.84}, "in_rev-vdW-DF2": {"copies_by_their_bonds": {"N to 2 Al": 3}, "bonds_to_the_slab_Å": {"N–Al": "2.01 to 2.03"}, "to_the_nearest_other_copy_Å": "3.57 to 5.66", "mean_bader_charge_e": -0.95, "work_function_eV": 3.39, "largest_move_of_a_slab_atom_Å": 0.11, "structure_Å": "C 2.58 9.69 2.43; N 2.67 10.88 1.55; C 2.68 12.09 2.40; C 0.00 3.29 2.37; N 0.00 2.08 1.53; C 0.00 0.89 2.42; C 5.51 7.66 2.44; N 5.45 6.49 1.53; C 5.47 5.26 2.36"}}, {"copies": 4, "per_nm²": 2.9, "each_further_copy_eV": {"rev-vdW-DF2": 0.98, "r²SCAN+rVV10": 1.21, "optB88-vdW": 0.85, "RPBE": 2.25, "range": "1.40 eV, 106% of their mean size (0.36 eV without RPBE)", "signs": "agree"}, "mean_of_all_copies_eV": {"rev-vdW-DF2": 0.83, "r²SCAN+rVV10": 1.04, "optB88-vdW": 0.73, "RPBE": 1.94}, "in_rev-vdW-DF2": {"copies_by_their_bonds": {"N to 2 Al": 4}, "bonds_to_the_slab_Å": {"N–Al": "2.02"}, "to_the_nearest_other_copy_Å": "3.52", "mean_bader_charge_e": -0.96, "work_function_eV": 3.23, "largest_move_of_a_slab_atom_Å": 0.12, "structure_Å": "C 5.42 9.34 2.38; N 5.42 10.57 1.57; C 5.42 11.72 2.49; C 0.00 9.34 2.38; N 0.00 10.57 1.57; C 0.00 11.72 2.49; C 0.00 1.05 2.50; N 0.00 2.18 1.56; C 0.00 3.43 2.35; C 5.42 1.05 2.50; N 5.42 2.18 1.56; C 5.42 3.43 2.35"}}, {"copies": 5, "per_nm²": 3.6, "each_further_copy_eV": {"rev-vdW-DF2": 1.15, "r²SCAN+rVV10": 1.35, "optB88-vdW": 1.02, "RPBE": 2.51, "range": "1.49 eV, 99% of their mean size (0.33 eV without RPBE)", "signs": "agree"}, "mean_of_all_copies_eV": {"rev-vdW-DF2": 0.9, "r²SCAN+rVV10": 1.1, "optB88-vdW": 0.78, "RPBE": 2.06}, "in_rev-vdW-DF2": {"copies_by_their_bonds": {"N to 2 Al": 5}, "bonds_to_the_slab_Å": {"N–Al": "2.01 to 2.04"}, "to_the_nearest_other_copy_Å": "3.42 to 3.46", "mean_bader_charge_e": -0.95, "work_function_eV": 3.06, "largest_move_of_a_slab_atom_Å": 0.12, "structure_Å": "C 5.23 7.83 2.40; N 5.37 6.62 1.57; C 5.38 5.46 2.48; C 2.74 3.28 2.48; N 2.76 2.14 1.56; C 2.92 0.92 2.37; C 0.18 7.80 2.41; N 0.05 6.59 1.57; C 0.04 5.43 2.47; C 8.10 3.32 2.48; N 8.08 2.16 1.57; C 7.92 0.95 2.39; C 8.12 12.01 2.43; N 8.13 10.82 1.56; C 8.13 9.65 2.45"}}, {"copies": 6, "per_nm²": 4.3, "each_further_copy_eV": {"rev-vdW-DF2": 1.29, "r²SCAN+rVV10": 1.45, "optB88-vdW": 1.16, "RPBE": 2.8, "range": "1.64 eV, 98% of their mean size (0.29 eV without RPBE)", "signs": "agree"}, "mean_of_all_copies_eV": {"rev-vdW-DF2": 0.96, "r²SCAN+rVV10": 1.16, "optB88-vdW": 0.85, "RPBE": 2.18}, "in_rev-vdW-DF2": {"copies_by_their_bonds": {"N to 2 Al": 6}, "bonds_to_the_slab_Å": {"N–Al": "2.03"}, "to_the_nearest_other_copy_Å": "3.34", "mean_bader_charge_e": -0.95, "work_function_eV": 2.92, "largest_move_of_a_slab_atom_Å": 0.08, "structure_Å": "C 5.42 7.69 2.45; N 5.42 6.52 1.56; C 5.42 5.34 2.44; C 8.13 3.39 2.45; N 8.13 2.22 1.56; C 8.13 1.04 2.44; C 0.00 7.69 2.45; N 0.00 6.52 1.56; C 0.00 5.34 2.44; C 2.71 3.39 2.45; N 2.71 2.22 1.56; C 2.71 1.04 2.44; C 8.13 12.00 2.45; N 8.13 10.82 1.56; C 8.13 9.65 2.44; C 2.71 12.00 2.45; N 2.71 10.83 1.56; C 2.71 9.65 2.44"}}, {"copies": 7, "per_nm²": 5.0, "each_further_copy_eV": {"rev-vdW-DF2": 2.82, "r²SCAN+rVV10": 3.06, "optB88-vdW": 2.56, "RPBE": 4.35, "range": "1.79 eV, 56% of their mean size (0.50 eV without RPBE)", "signs": "agree"}, "mean_of_all_copies_eV": {"rev-vdW-DF2": 1.23, "r²SCAN+rVV10": 1.43, "optB88-vdW": 1.09, "RPBE": 2.49}, "in_rev-vdW-DF2": {"copies_by_their_bonds": {"N to 2 Al": 4, "N to 1 Al": 3}, "bonds_to_the_slab_Å": {"N–Al": "1.87 to 2.03"}, "to_the_nearest_other_copy_Å": "3.03 to 3.21", "mean_bader_charge_e": -0.88, "work_function_eV": 3.4, "largest_move_of_a_slab_atom_Å": 0.4, "structure_Å": "C 5.33 9.38 2.30; N 5.27 10.62 1.51; C 5.04 11.76 2.41; C 0.73 11.76 3.04; N 1.35 10.76 2.21; C 1.98 9.76 3.04; C 2.30 2.37 3.13; N 1.16 2.23 2.26; C -0.04 2.21 3.06; C -0.18 7.44 2.46; N -0.11 6.38 1.45; C -0.27 5.10 2.15; C 3.12 6.24 3.13; N 4.26 6.38 2.26; C 5.46 6.40 3.06; C 5.70 3.51 2.14; N 5.53 2.22 1.45; C 5.60 1.16 2.46; C 8.23 12.15 2.30; N 8.28 10.90 1.51; C 8.52 9.76 2.41"}}, {"copies": 8, "per_nm²": 5.7, "each_further_copy_eV": {"rev-vdW-DF2": 2.39, "r²SCAN+rVV10": 2.53, "optB88-vdW": 2.26, "RPBE": 4.41, "range": "2.15 eV, 74% of their mean size (0.27 eV without RPBE)", "signs": "agree"}, "mean_of_all_copies_eV": {"rev-vdW-DF2": 1.37, "r²SCAN+rVV10": 1.57, "optB88-vdW": 1.24, "RPBE": 2.73}, "in_rev-vdW-DF2": {"copies_by_their_bonds": {"N to 2 Al": 5, "N to 1 Al": 3}, "bonds_to_the_slab_Å": {"N–Al": "1.87 to 2.05"}, "to_the_nearest_other_copy_Å": "2.93 to 3.09", "work_function_eV": 3.31, "largest_move_of_a_slab_atom_Å": 0.4, "structure_Å": "C 7.47 7.27 2.46; N 7.80 6.18 1.54; C 7.51 4.94 2.27; C -1.83 10.28 3.33; N -1.35 10.97 2.15; C -0.87 12.26 2.58; C 3.13 1.99 3.20; N 4.18 2.21 2.24; C 5.37 2.52 2.98; C 1.99 10.05 2.51; N 2.51 11.05 1.57; C 2.71 12.29 2.33; C 3.07 4.97 2.31; N 3.00 6.26 1.61; C 3.45 7.26 2.56; C 5.57 9.75 2.47; N 5.59 10.81 1.46; C 5.90 12.08 2.14; C -0.12 7.67 2.51; N -0.04 6.58 1.53; C -0.03 5.32 2.28; C 10.73 2.49 3.08; N 9.57 2.20 2.27; C 8.49 1.90 3.18"}}, {"copies": 9, "per_nm²": 6.4, "each_further_copy_eV": {"rev-vdW-DF2": 3.77, "r²SCAN+rVV10": 3.93, "optB88-vdW": 3.71, "RPBE": 5.97, "range": "2.26 eV, 52% of their mean size (0.22 eV without RPBE)", "signs": "agree"}, "mean_of_all_copies_eV": {"rev-vdW-DF2": 1.64, "r²SCAN+rVV10": 1.83, "optB88-vdW": 1.51, "RPBE": 3.09}, "in_rev-vdW-DF2": {"copies_by_their_bonds": {"N to 2 Al": 6, "N to 1 Al": 3}, "bonds_to_the_slab_Å": {"N–Al": "1.89 to 2.06"}, "to_the_nearest_other_copy_Å": "2.95 to 3.00", "mean_bader_charge_e": -0.89, "work_function_eV": 3.24, "largest_move_of_a_slab_atom_Å": 0.53, "structure_Å": "C 2.61 6.96 2.86; N 2.61 6.12 1.63; C 2.73 4.69 2.00; C 8.12 1.35 2.54; N 8.01 2.44 1.57; C 7.95 3.72 2.29; C 5.66 8.03 2.12; N 5.55 6.70 1.50; C 5.54 5.65 2.53; C 5.70 11.22 3.19; N 6.75 10.76 2.31; C 7.78 10.24 3.17; C 0.13 2.94 2.45; N 0.11 1.87 1.45; C 0.14 0.53 2.09; C 2.85 12.30 2.19; N 2.82 11.04 1.41; C 2.81 9.86 2.28; C -2.27 6.87 3.22; N -1.23 6.33 2.38; C -0.20 5.87 3.29; C 2.97 1.59 3.28; N 3.96 2.02 2.33; C 5.07 2.47 3.12; C -0.19 9.10 2.07; N -0.12 10.46 1.49; C -0.06 11.48 2.54"}}, {"copies": 10, "per_nm²": 7.1, "mean_of_all_copies_eV": {"rev-vdW-DF2": 2.03, "r²SCAN+rVV10": 2.22, "optB88-vdW": 1.91, "RPBE": 3.6}, "in_rev-vdW-DF2": {"copies_by_their_bonds": {"N to 2 Al": 6, "N to 1 Al": 2, "C to 1 Ti; H to 1 Ti (×2); N to 2 Al": 2}, "bonds_to_the_slab_Å": {"C–Ti": "2.46", "H–Ti": "2.00 to 2.10", "N–Al": "1.92 to 2.08"}, "to_the_nearest_other_copy_Å": "2.80 to 3.05", "work_function_eV": 2.63, "largest_move_of_a_slab_atom_Å": 1.29, "structure_Å": "C 2.66 7.52 2.51; N 2.66 6.31 1.66; C 2.66 5.11 2.45; C 8.08 7.52 2.50; N 8.08 6.31 1.66; C 8.08 5.11 2.45; C 5.70 11.39 3.02; N 6.85 11.09 2.19; C 7.92 10.71 3.08; C 0.28 11.39 3.01; N 1.42 11.09 2.19; C 2.50 10.71 3.08; C 5.47 3.02 3.59; N 5.47 2.52 2.19; C 5.50 1.04 2.12; C -0.07 8.44 2.13; N -0.06 7.05 1.64; C -0.05 6.11 2.75; C 2.85 0.85 0.88; N 2.74 2.19 1.48; C 2.76 2.10 2.96; C 8.28 0.85 0.88; N 8.16 2.19 1.48; C 8.18 2.10 2.96; C 0.05 3.01 3.59; N 0.05 2.52 2.19; C 0.08 1.04 2.12; C 5.35 8.44 2.13; N 5.36 7.05 1.64; C 5.37 6.11 2.75"}}], "denser_layers": "The search stopped once further copies bound over 3.5 eV more weakly than a lone one on PET-MAD. ", "unevenness": "In rev-vdW-DF2 these counts lie above patches of a thinner and a denser layer: 7 (0.22 eV a cell). Either the copies gather into islands, or the denser layer rebuilds the face, or the cell or the search missed a lower arrangement.", "whether_the_methods_agree_on_further_copies": {"margin_eV": 0.05, "on_each_member's_sign": {"agree": 9, "disagree": 0}, "on_each_pair's_order": {"agree": 34, "disagree": 1, "too_close_to_tell": 1}}, "doubts": ["Some of these results are doubtful; see the notes after them."], "notes_on_the_results": {"doubts": ["With 10 in the cell, atoms of the slab move by up to 1.3 Å, which the listed structures don't show. So those energies include a lifting of atoms or a rebuilding of the face, which wasn't searched for itself. They can lie several eV a cell above the lowest, so no further copy's energy is listed between such a row and the next."]}, "run_times": ["a search for a fragment's layers with the learned potential PET-MAD (174 atoms): 5,195 s on 16 vCPUs (AMD EPYC).", "anneals by molecular dynamics, and relaxations with a learned potential, and not DFT, 10 runs (93 to 174 atoms): 111 to 154 s each on one shared H100.", "relaxations with a learned potential, and not DFT, 10 runs (93 to 174 atoms): 1 to 4 s each on one shared H100.", "rev-vdW-DF2 relaxation of a slab in our DFT code, 40 runs (84 to 174 atoms): 22 to 306 s each on 16 vCPUs (AMD EPYC, Intel Xeon).", "rev-vdW-DF2 single point on a slab in our DFT code, with a search for lower electronic states, 12 runs (84 to 174 atoms): 16 to 391 s each on 16 vCPUs (AMD EPYC).", "r²SCAN+rVV10 single point on a slab in our DFT code, with a search for lower electronic states, 11 runs (84 to 174 atoms): 87 to 218 s each on 16 vCPUs (AMD EPYC).", "optB88-vdW single point on a slab in our DFT code, with a search for lower electronic states, 11 runs (84 to 174 atoms): 23 to 111 s each on 16 vCPUs (AMD EPYC).", "RPBE single point on a slab in our DFT code, with a search for lower electronic states, 11 runs (84 to 174 atoms): 21 to 59 s each on 16 vCPUs (AMD EPYC)."]}